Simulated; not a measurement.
{"formula": "GaAl2Te3", "space_group": "C2/m", "property": "relaxed structure and formation energy", "method": {"name": "r²SCAN+rVV10", "program": "dft", "known_error": "On layered crystals in our tests, it missed measured formation enthalpies by 0.08 eV per atom and volumes by 1.9% on average. Its competing phases and elements may have used any of our builds. Put on one zero, their energies agreed within 0.13 meV per atom in nine of ten, but about one magnetic run in fifty ended in another state."}, "notes": ["A learned potential took the relaxation's first steps, and DFT finished it. No distortion of lower symmetry was looked for, except any that an order of spins or orbitals brings, so the crystal may be unstable against one.", "The values with spin–orbit coupling rest on a further run, with no atom moved. All the others leave it out.", "The hull is built from a list of measured and predicted phases of these elements, in the same method. Most of those were relaxed by a learned potential and then loosely by DFT, which in a few left the potential's cell as it was.", "A label such as Al1 counts that element's sites, in the structure's order.", "The formation energy is relative to α-Ga, fcc Al and trigonal Te.", "Our list of phases has no other structure of this formula, so none was compared.", "The gap in r²SCAN+rVV10 is typically 20 to 30% too narrow, by our tests."], "values": {"formation_energy_eV_per_atom": -0.441, "energy_above_hull_meV_per_atom": 0, "cohesive_energy_eV_per_atom": 3.45, "band_gap_eV": 1.62, "gap_is_direct": false, "least_direct_gap_eV": 1.72, "density_g_per_cm3": 4.5, "volume_Å3_per_atom": 31.14, "magnetic_order": "none", "formation_energy_with_spin_orbit_eV_per_atom": -0.432, "band_gap_with_spin_orbit_eV": 1.57, "least_direct_gap_with_spin_orbit_eV": 1.68, "dimensions_of_bonding": 2, "is_polar": false, "nearest_neighbours_Å": {"Ga–Al": 2.47, "Al–Al": 2.55, "Al–Te": 2.63}, "neighbours": {"Ga": "1 Al at 2.47 Å and 3 Te (2 at 2.68 and 1 at 2.69 Å) [GaTe₃, with angles of 99 and 103°]", "Al1": "1 Ga at 2.47 Å and 3 Te (1 at 2.63 and 2 at 2.66 Å) [AlTe₃, with angles of 100 and 108°]", "Al2": "1 Al at 2.55 Å and 3 Te (2 at 2.68 and 1 at 2.72 Å) [AlTe₃, with angles of 99 and 110°]", "Te1": "2 Al at 2.68 Å and 1 Ga at 2.69 Å", "Te2": "1 Al at 2.63 Å and 2 Ga at 2.68 Å", "Te3": "3 Al (2 at 2.66 and 1 at 2.72 Å)"}, "lowest_mixture_of_other_formulas": [{"formula": "Al7Te10", "space_group": "R32", "share_of_atoms": 0.708, "formation_energy_eV_per_atom": -0.52, "structure_is_from": "the Materials Project"}, {"formula": "GaAlTe2", "space_group": "Cm", "share_of_atoms": 0.167, "formation_energy_eV_per_atom": -0.44, "structure_is_from": "our own calculations"}, {"formula": "Ga", "share_of_atoms": 0.125}], "energy_above_that_mixture_meV_per_atom": 0}, "structure": {"cell": {"a": 17.849, "b": 4.083, "c": 10.626, "beta": 105.17}, "sites": [["Ga", "4i", 0.2403, 0, 0.3103], ["Al", "4i", 0.1356, 0, 0.4232], ["Al", "4i", 0.4342, 0, 0.9159], ["Te", "4i", 0.1576, 0, 0.0587], ["Te", "4i", 0.1606, 0, 0.6785], ["Te", "4i", 0.4577, 0, 0.6734]], "relaxed_in": "r²SCAN+rVV10", "before_relaxation": {"source": "a calculated one from the Open Quantum Materials Database", "space_group": "C2/m", "cell": {"a": 18.316, "b": 4.129, "c": 10.832, "beta": 106.46}, "sites": [["Ga", "4i", 0.2398, 0, 0.311], ["Al", "4i", 0.1377, 0, 0.4222], ["Al", "4i", 0.4345, 0, 0.9157], ["Te", "4i", 0.1554, 0, 0.0595], ["Te", "4i", 0.1618, 0, 0.6759], ["Te", "4i", 0.4548, 0, 0.6753]]}}, "notes_on_the_results": {"notes": ["Through its 3 Te, Ga shares corners with 2 Ga (Ga–Te–Ga 99°) and 4 Al. Through its 3 Te, each Al shares corners with 2 Ga and 4 Al (Al–Te–Al 97 to 100°).", "The strongest bonds, judged by their lengths, form layers, and the shortest contact between those is Te–Te at 4.05 Å.", "No moments survive from a start with parallel spins.", "The band gap is indirect, from the zone-boundary point k = (1, 0, −0.5) to a point near k = (0.25, 0.42, −0.5). The least direct gap lies at a point near k = (1.01, 0, −0.4). Here k is in the reciprocal axes of the conventional cell."]}, "run_times": {"relaxation_and_ground_state": ["The learned potential PET-MAD, first guess at the structure, which DFT may not use (12 atoms): 18 s on 4 vCPUs (AMD EPYC).", "r²SCAN+rVV10 single point, 2 runs (12 atoms): 8 s (25 k-points) and 16 s (24 k-points, spin-polarised) on 4 vCPUs.", "r²SCAN+rVV10 relaxation (12 atoms, 24 k-points, 7 steps): 23 s on 4 vCPUs (Intel Xeon 6975P-C).", "r²SCAN+rVV10 relaxation (12 atoms, 120 k-points, 5 steps): 4 s on one H100 GPU.", "r²SCAN+rVV10 single point with band energies, 3 runs (12 atoms, 36 k-points): from 7 s (bands at 37 k-points) to 11 s (bands at 62 k-points) on 16 vCPUs (AMD EPYC), summing to 27 s.", "r²SCAN+rVV10 single point with band energies (12 atoms, 36 k-points, bands at 11 k-points): 13 s on 4 vCPUs (AMD EPYC).", "r²SCAN+rVV10+SOC single point with band energies (12 atoms, 25 k-points, bands at 12 k-points): 10 s on 16 vCPUs (AMD EPYC).", "Together these used 15 vCPU-minutes and 4 s of an H100."]}}